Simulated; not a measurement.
{"formula": "NaAgGaF6", "space_group": "P4_2nm", "property": "relaxed structure and formation energy", "method": {"name": "r²SCAN", "program": "dft", "known_error": "On oxides and halides in our tests, it missed measured formation enthalpies by 0.07 eV per atom and volumes by 1% on average. Its competing phases and elements may have used any of our builds. Put on one zero, their energies agreed within 0.13 meV per atom in nine of ten, but about one magnetic run in fifty ended in another state."}, "notes": ["A learned potential took the relaxation's first steps, and DFT finished it. No distortion of lower symmetry was looked for, except any that an order of spins or orbitals brings, so the crystal may be unstable against one.", "The hull is built from a list of measured and predicted phases of these elements, in the same method. Most of those were relaxed by a learned potential and then loosely by DFT, which in a few left the potential's cell as it was.", "In our tests the cohesive energies of 22 transition metals missed by 0.4 eV per atom on average, and a compound carries its elements' errors in proportion.", "A label such as F1 counts that element's sites, in the structure's order.", "The formation energy is relative to bcc Na, fcc Ag, α-Ga and F₂ molecules.", "Our list of phases has no other structure of this formula, so none was compared.", "Its gap is called direct or indirect in the zone of the magnetic cell, which is twice as large as the crystal's primitive cell and folds its bands.", "r²SCAN can choose the wrong magnetic order, or give one to a crystal that really has none."], "caution": "Some of these results are doubtful; see the notes after them.", "values": {"formation_energy_eV_per_atom": -2.39, "energy_above_hull_meV_per_atom": 39, "cohesive_energy_eV_per_atom": 3.73, "band_gap_eV": 0.66, "gap_is_direct": true, "least_direct_gap_eV": 0.66, "density_g_per_cm3": 4.48, "volume_Å3_per_atom": 12.96, "magnetic_order": "antiferromagnetic", "kind_of_order_is_decided_in_this_method": true, "net_moment_μB_per_formula_unit": 0.0, "dimensions_of_bonding": 3, "is_polar": true, "nearest_neighbours_Å": {"Ga–F": 1.86, "Ag–F": 2.11, "Na–F": 2.16}, "neighbours": {"Na": "6 F (2 at 2.16, 2 at 2.28 and 2 at 2.30 Å) [NaF₆ octahedron, angles 70 to 102°]", "Ag": "6 F (2 at 2.11, 2 at 2.24 and 2 at 2.33 Å) [AgF₆ octahedron, uneven bonds, angles 66 to 103°]", "Ga": "6 F (2 at 1.86, 2 at 1.88 and 2 at 1.98 Å) [GaF₆ octahedron, angles 83 to 96°]", "F1": "1 Ga at 1.88 Å, 1 Na at 2.16 Å and 1 Ag at 2.33 Å", "F2": "1 Ga at 1.98 Å, 1 Ag at 2.11 Å and 1 Na at 2.30 Å", "F3": "1 Ga at 1.86 Å, 1 Ag at 2.24 Å and 1 Na at 2.28 Å"}, "shortest_distances_of_other_pairs_Å": {"Na–Ag": 3.27, "Ag–Ga": 3.34, "Na–Ga": 3.37}, "lowest_mixture_of_other_formulas": [{"formula": "NaGaF4", "space_group": "Pbcn", "share_of_atoms": 0.667, "formation_energy_eV_per_atom": -2.979, "structure_is_by_analogy": true}, {"formula": "AgF2", "space_group": "Pbca", "share_of_atoms": 0.333, "formation_energy_eV_per_atom": -1.328, "structure_is_from": "the Materials Project"}], "energy_above_that_mixture_meV_per_atom": 39}, "structure": {"cell": {"a": 4.835, "c": 9.979}, "sites": [["Na", "2a", 0, 0, 0], ["Ag", "2a", 0, 0, 0.3273], ["Ga", "2a", 0, 0, 0.662], ["F", "4c", 0.1856, 0.1856, 0.5234], ["F", "4c", 0.1921, 0.1921, 0.8104], ["F", "4c", 0.2284, 0.2284, 0.166]], "relaxed_in": "r²SCAN", "before_relaxation": {"source": "a calculated one from the Alexandria database", "space_group": "P4_2nm", "cell": {"a": 4.981, "c": 10.007}, "sites": [["Na", "2a", 0, 0, 0], ["Ag", "2a", 0, 0, 0.3283], ["Ga", "2a", 0, 0, 0.664], ["F", "4c", 0.1823, 0.1823, 0.5208], ["F", "4c", 0.1854, 0.1854, 0.8088], ["F", "4c", 0.2273, 0.2273, 0.1662]]}}, "notes_on_the_results": {"notes": ["Through its 6 F, Na shares edges with 1 Ag and 1 Ga, and corners with 4 Ag and 4 Ga. Through its 6 F, Ag shares edges with 1 Na and 1 Ga, and corners with 4 Na and 4 Ga. Through its 6 F, Ga shares edges with 1 Na and 1 Ag, and corners with 4 Na and 4 Ag.", "Without a U, the gap in r²SCAN of a compound with moments on an open d shell can be several times too narrow."]}, "run_times": {"relaxation_and_ground_state": ["The learned potential PET-MAD, first guess at the structure, which DFT may not use (18 atoms): 15 s on 4 vCPUs (AMD EPYC).", "r²SCAN single point, 7 runs: from 9 s (18 atoms, 75 k-points, light settings) to 54 s (36 atoms, 32 k-points, spin-polarised, light settings) on 4 vCPUs (Intel Xeon), summing to 3.1 min.", "r²SCAN single point, 7 runs (spin-polarised): from 6 s (36 atoms, 32 k-points, light settings) to 65 s (36 atoms, 96 k-points) on 16 vCPUs, summing to 2.5 min.", "r²SCAN relaxation (18 atoms, 72 k-points, spin-polarised, 6 steps): 8 s on 16 vCPUs (AMD EPYC).", "r²SCAN single point with band energies, 2 runs (36 atoms, 96 k-points, spin-polarised): 29 s (bands at 22 k-points) and 61 s (bands at 121 k-points) on 16 vCPUs (AMD EPYC).", "Together these used 80 vCPU-minutes."]}}